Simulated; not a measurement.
{"formula": "Ca2Au6Ge", "space_group": "Fm-3m", "property": "relaxed structure and formation energy", "method": {"name": "r²SCAN", "program": "dft", "known_error": "On alloys and other crystals with few anions or none in our tests, it missed measured formation enthalpies by 0.05 eV per atom and volumes by 1.5% on average. Its competing phases and elements may have used any of our builds. Put on one zero, their energies agreed within 0.13 meV per atom in nine of ten, but about one magnetic run in fifty ended in another state."}, "notes": ["A learned potential took the relaxation's first steps, and DFT finished it. No distortion of lower symmetry was looked for, except any that an order of spins or orbitals brings, so the crystal may be unstable against one.", "The values with spin–orbit coupling rest on a further run, with no atom moved. All the others leave it out.", "The hull is built from a list of measured and predicted phases of these elements, in the same method. Most of those were relaxed by a learned potential and then loosely by DFT, which in a few left the potential's cell as it was.", "In our tests the cohesive energies of 22 transition metals missed by 0.4 eV per atom on average, and a compound carries its elements' errors in proportion.", "The states at the Fermi level are averaged over about 0.1 eV.", "The formation energy is relative to fcc Ca, fcc Au and diamond Ge."], "caution": "Some of these results are doubtful; see the notes after them.", "values": {"formation_energy_eV_per_atom": -0.483, "energy_above_hull_meV_per_atom": 89, "cohesive_energy_eV_per_atom": 3.66, "band_gap_eV": 0.0, "states_at_fermi_level_per_eV_per_atom": 0.36, "unenhanced_sommerfeld_coefficient_mJ_per_K2_per_mol_of_atoms": 0.84, "density_g_per_cm3": 11.68, "volume_Å3_per_atom": 21.09, "magnetic_order": "none", "formation_energy_with_spin_orbit_eV_per_atom": -0.477, "band_gap_with_spin_orbit_eV": 0.0, "states_at_fermi_level_with_spin_orbit_per_eV_per_atom": 0.37, "dimensions_of_bonding": 3, "is_polar": false, "nearest_neighbours_Å": {"Au–Ge": 2.52, "Ca–Au": 3.23}, "neighbours": {"Ca": "12 Au at 3.23 Å [cuboctahedron]", "Au": "1 Ge at 2.52 Å, 4 Au at 2.88 Å and 4 Ca at 3.23 Å", "Ge": "6 Au at 2.52 Å [octahedron]"}, "shortest_distances_of_other_pairs_Å": {"Ca–Ge": 3.95}, "lowest_mixture_of_other_formulas": [{"formula": "Ca3Au9Ge2", "space_group": "Pnnm", "share_of_atoms": 0.667, "formation_energy_eV_per_atom": -0.557, "structure_is_from": "the Materials Project"}, {"formula": "Ca2Au7", "space_group": "Cmcm", "share_of_atoms": 0.286, "formation_energy_eV_per_atom": -0.571, "structure_is_by_analogy": true}, {"formula": "CaAuGe", "space_group": "Pnma", "share_of_atoms": 0.048, "formation_energy_eV_per_atom": -0.788, "structure_is_from": "the Materials Project"}], "energy_above_that_mixture_meV_per_atom": 89}, "structure": {"cell": {"a": 9.122}, "sites": [["Ca", "8c", 0.25, 0.25, 0.25], ["Au", "24e", 0.2766, 0, 0], ["Ge", "4a", 0, 0, 0]], "relaxed_in": "r²SCAN", "before_relaxation": {"source": "a calculated one from the Alexandria database", "space_group": "Fm-3m", "cell": {"a": 9.231}, "sites": [["Ca", "8c", 0.25, 0.25, 0.25], ["Au", "24e", 0.2765, 0, 0], ["Ge", "4a", 0, 0, 0]]}}, "notes_on_the_results": {"notes": ["Another structure of this formula, one from Alexandria in space group P-3m1, lies 57 meV per atom below the crystal. That structure has a formation energy of −0.540 eV per atom and 20.5 Å³ per atom, and is listed with 9 atoms in its primitive cell. On its own mesh of k-points, that structure's gap is zero in r²SCAN.", "No lower state came from starting with parallel spins."]}, "run_times": {"relaxation_and_ground_state": ["The learned potential PET-MAD, first guess at the structure, which DFT may not use (9 atoms): 9 s on 4 vCPUs (AMD EPYC).", "r²SCAN single point, 5 runs (9 atoms): from 8 s (6×6×6 k-mesh, light settings) to 13 s (8×8×8 k-mesh) on 4 vCPUs (Intel Xeon), summing to 56 s.", "r²SCAN relaxation (9 atoms, 6×6×6 k-mesh, 4 steps): 13 s on 4 vCPUs (Intel Xeon).", "r²SCAN single point with band energies (9 atoms, 6×6×6 k-mesh, bands at 51 k-points): 13 s on 4 vCPUs (Intel Xeon).", "r²SCAN single point with density of states (9 atoms, 5×5×5 k-mesh, 10×10×10 k-mesh for the density of states): 15 s on 4 vCPUs (Intel Xeon).", "r²SCAN+SOC single point with density of states (9 atoms, 5×5×5 k-mesh, 10×10×10 k-mesh for the density of states): 16 s on 16 vCPUs (Intel Xeon).", "Together these used 11 vCPU-minutes."]}}